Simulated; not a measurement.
{"formula": "NiRh4Al3", "space_group": "P4/mmm", "property": "plasma frequency and Fermi velocity", "method": {"name": "r²SCAN", "program": "Our DFT code and BoltzTraP2 26.3.1", "known_error": "In our tests on 28 metals, its plasma frequencies missed the measured ones by 13% in the median and were mostly too high, most of all in the magnets Fe and FeSn, at 1.7 and 2.6 times the measured."}, "notes": ["BoltzTraP2 interpolated the bands from 324 irreducible k-points. The sums over the Fermi surface are at 300 K, without spin–orbit coupling. The plasma frequency is Drude's, unscreened. All electrons are taken to have one mean free path λ, which isn't calculated. Correlations that make electrons heavier are left out.", "These are the figures of the magnetic order that is given, and can change much with that order.", "The remaining notes are on the crystal's structure and ground state.", "r²SCAN can give a metal moments that are too large, or that the real one lacks, and can choose the wrong order."], "caution": "The crystal's structure or ground state is in some doubt; see the notes after the results.", "values": {"plasma_frequency_eV": 3.9, "rms_fermi_velocity_1e5_m_per_s": 5.85, "resistivity_times_mean_free_path_1e-16_ohm_m2": 21.7, "lowest_plasma_frequency_eV": 3.46, "highest_plasma_frequency_eV": 4.11, "resistivity_times_mean_free_path_along_best_axis_1e-16_ohm_m2": 18.3, "resistivity_times_mean_free_path_along_worst_axis_1e-16_ohm_m2": 34.5, "spin_polarisation_of_current_percent": 45}, "structure": {"cell": {"a": 4.194, "c": 5.929}, "sites": [["Ni", "1a", 0, 0, 0], ["Rh", "4i", 0, 0.5, 0.2517], ["Al", "1b", 0, 0, 0.5], ["Al", "1c", 0.5, 0.5, 0], ["Al", "1d", 0.5, 0.5, 0.5]], "relaxed_in": "r²SCAN", "starting_structure": "a calculated one from the Alexandria database"}, "ground_state": {"method": "r²SCAN", "program": "our DFT code", "energy_above_hull_meV_per_atom": 5, "magnetic_order": "ferromagnetic", "kind_of_order_is_decided_in_this_method": false}, "repeats": [{"of": "a sum over the Fermi surface", "report": ["Fermi surface at 300 K, on the structure that our DFT code relaxed, by BoltzTraP2 on VASP's bands in r²SCAN without spin–orbit coupling.", "The plasma frequency is 3.91 eV in the ab plane and 3.45 along c, with a root mean square of 3.76. The root-mean-square velocity is 3.33 × 10⁵ m/s.", "With one mean free path for all electrons, the resistivity times that path is 15.7 × 10⁻¹⁶ Ω m² in the ab plane and 22.1 along c, with a harmonic mean of 17.4.", "The mean plasma frequency is 3.26 eV for the majority spin and 1.88 eV for the minority spin, which add in squares. In this sum the two have 0.07 and 0.57 states per eV and atom, with root-mean-square velocities of 8.75 and 1.76 × 10⁵ m/s. With one relaxation time, the current's spin polarisation is 50%, in favour of the majority spin.", "Each run chooses its own uniform k-mesh, which here has 20,460 points, so part of any difference from another run may be the mesh's."], "run_times": {"this_calculation": ["BoltzTraP2, band interpolation and Boltzmann transport, 5 runs (16 atoms): from 13 s (18 bands, 184 irreducible k-points) to 63 s (19 bands, 2,944 irreducible k-points) on 4 vCPUs, summing to 2.2 min."]}}], "notes_on_the_results": {"notes": ["The plasma frequency is 4.11 eV in the ab plane and 3.46 along c, with a root mean square of 3.90.", "The resistivity times λ is 18.3 × 10⁻¹⁶ Ω m² in the ab plane and 34.5 along c, with a harmonic mean of 21.7.", "The mean plasma frequency is 3.32 eV for the majority spin and 2.05 eV for the minority spin, which add in squares. In these sums the two spins have 0.07 and 0.15 states per eV and atom, with root-mean-square velocities of 8.84 and 3.72 × 10⁵ m/s. With one relaxation time, the current's spin polarisation is 45%, in favour of the majority spin.", "The remaining notes are on the crystal's structure and ground state.", "The magnetic order is undecided, since an order that lay near or below parallel spins in rougher runs has no final run on this structure."]}, "run_times": {"this_property": ["Our DFT code, r²SCAN single point with band energies, 3 runs (8 atoms, 840 k-points, spin-polarised): from 17 s (bands at 140 k-points) to 26 s (bands at 320 k-points) on 16 vCPUs (AMD EPYC), summing to 63 s.", "BoltzTraP2, band interpolation and Boltzmann transport, 2 runs (8 atoms): 27 s (14 bands, 324 irreducible k-points) and 36 s (13 bands, 140 irreducible k-points) on 4 vCPUs (Intel Xeon).", "Together these used 21 vCPU-minutes."]}}